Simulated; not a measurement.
{"material": "amorphous Zn₆₂Ge₃₀In₈ oxide", "nominal_atomic_percent": {"Ge": 12.82, "In": 3.42, "O": 57.26, "Zn": 26.5}, "how_its_cells_were_made": "The learned potential PET-MAD-S 1.6 cooled 6 melts of about 101 atoms (starting temperature 3300 to 3400 K) at 72 to 75 K/ps, with its pressure corrected to DFT's, to 45% of their starting temperature, and then to 300 K in a few ps. VASP, in r²SCAN+rVV10 without spin, then relaxed each glass's atoms and volume at 0 K. Springs kept the hot anions from pairing. So fast a quench leaves more disorder than a real glass has, and the composition may really crystallise or unmix.", "cell": "Number 2 of 6. One cell's values scatter about the glass's.", "atoms_in_the_cell": {"Ge": 13, "In": 4, "O": 59, "Zn": 27}, "structure": {"method": "A learned potential's quench, last relaxed in r²SCAN+rVV10 by our DFT code.", "cubic_cell_side_angstrom": 10.862, "positions_angstrom": {"Ge": [[7.48, 6.95, 7.82], [8.86, 5.19, 1.91], [1.97, 9.26, 6.27], [2.88, 5.04, 9.43], [3.36, 0.45, 1.29], [5.04, 5.49, 5.08], [2.38, 5.92, 3.44], [0.12, 7.2, 5.02], [10.59, 1.83, 0.46], [7.46, 2.45, 0.88], [0.18, 0.37, 7.7], [8.68, 10.49, 1.9], [2.85, 9.61, 9.22]], "In": [[2.47, 1.92, 9.03], [9.14, 10.82, 5.08], [5.98, 10.07, 10.53], [0.07, 5.05, 7.33]], "O": [[10.56, 10.73, 9.3], [9.31, 0.71, 7.17], [3.49, 6.23, 4.81], [10.67, 0.16, 1.06], [7.51, 6.32, 1.99], [0.21, 6.98, 6.74], [3.26, 10.09, 5.44], [8.29, 1.37, 2.06], [5.09, 8.64, 3.54], [7.55, 2.98, 8.1], [6.89, 5.82, 9.06], [10.68, 2.76, 1.94], [8.26, 8.34, 8.49], [10.47, 5.5, 1.44], [3.02, 0.33, 10.41], [4.95, 4.95, 6.76], [6.16, 2.06, 10.59], [8.1, 5.69, 6.75], [4.99, 1.22, 4.2], [2.13, 10.78, 8.1], [2.77, 2.66, 5.3], [9.02, 2.03, 10.43], [0.81, 5.78, 4.21], [0.36, 10.02, 6.41], [6.06, 7.77, 7.03], [1.75, 5.52, 10.7], [8.18, 10.18, 0.19], [10.03, 5.08, 9.13], [7.41, 9.79, 5.59], [10.22, 3.71, 5.97], [10.82, 1.29, 4.43], [8.15, 4.12, 0.59], [2.55, 4.39, 2.66], [2.0, 8.69, 10.44], [4.95, 10.57, 1.38], [0.87, 2.0, 7.58], [3.42, 2.14, 1.68], [9.38, 7.44, 4.46], [2.64, 7.31, 2.38], [2.37, 10.44, 2.45], [2.15, 4.64, 7.87], [3.92, 6.47, 9.47], [7.27, 9.73, 2.65], [6.4, 8.05, 0.19], [1.48, 8.38, 4.77], [3.69, 3.53, 9.77], [4.57, 9.3, 9.15], [1.06, 2.59, 10.5], [4.85, 5.24, 0.98], [6.43, 6.41, 4.56], [6.31, 3.02, 2.12], [8.67, 4.41, 3.47], [9.79, 10.04, 3.21], [8.13, 1.92, 4.87], [6.82, 0.09, 8.8], [5.2, 4.06, 4.08], [2.61, 8.35, 7.66], [4.27, 1.92, 7.61], [10.05, 7.93, 0.08]], "Zn": [[8.38, 5.84, 4.8], [1.14, 4.11, 1.32], [4.4, 7.62, 7.96], [0.63, 0.17, 3.0], [6.33, 8.34, 5.02], [7.2, 9.73, 7.42], [8.28, 8.17, 10.52], [6.61, 4.49, 7.54], [5.71, 6.28, 10.54], [5.94, 1.85, 8.61], [9.6, 2.67, 3.64], [6.52, 2.39, 3.98], [8.79, 2.57, 6.61], [3.59, 2.83, 3.52], [5.64, 10.55, 3.31], [3.5, 3.62, 6.8], [0.21, 9.48, 10.71], [0.89, 2.51, 5.61], [8.66, 3.88, 9.51], [2.72, 7.14, 0.5], [3.16, 8.92, 3.55], [6.06, 4.98, 2.43], [10.69, 6.24, 10.48], [8.68, 0.39, 9.32], [6.47, 8.0, 2.19], [4.67, 3.3, 0.66], [3.93, 0.99, 5.84]]}}, "density": {"method": "The volume that VASP's r²SCAN+rVV10 gave after the learned potential's quench.", "known_error": "It was 4% from the measured density (root mean square) in 45 oxide glasses and dense films.", "g_per_cm3": 5.33}, "thermal_conductivity": {"method": "Calculated by the harmonic theory of Allen and Feldman, in r²SCAN+rVV10 without spin, by our plane-wave PAW DFT code. That relaxed the cell's atoms again at its volume, to 0.003 eV/Å, and found its force constants by perturbation theory, at 500 eV and Γ. They were interpolated to 4×4×4 wavevectors, with the long-ranged forces of the Born charges. A mode's diffusivity sums its couplings to the others by the heat flux, and we gave that sum's delta function a Gaussian's standard deviation of 0.94 meV, which is four spacings of the lower half of the modes. The modes have Bose–Einstein statistics, and the structure is frozen at every temperature. Anharmonicity, the long free paths of sound waves, any electrons' heat and a film's interfaces are left out.", "known_error": "It usually reads low, and it failed its check on films. For about 55 bulk oxide glasses at room temperature, it gave a median 0.8 of the measured value, and 0.65 to 1.1 for eight in ten. About a quarter of those were measured as diffusivities, which we multiplied by our own heat capacities. For 19 oxide and nitride films the median was 0.8 too, but that range was 0.5 to 1.6, and it predicted the changes between one laboratory's films no better than assuming none. In–Zn and In–Ga–Zn oxides read 0.45 to 0.75, and no oxide of Hf or Zr could be checked. Other temperatures are nearly unchecked, and the cold values can be much lower still, as Si₃N₄'s was at 100 K.", "at_300_k_w_per_m_k": 0.676, "along_x_y_and_z_at_300_k_w_per_m_k": [0.683, 0.628, 0.716], "by_temperature_w_per_m_k": {"100 K": 0.413, "150 K": 0.524, "200 K": 0.594, "250 K": 0.642, "300 K": 0.676, "400 K": 0.717, "500 K": 0.74, "600 K": 0.754}}, "dielectric_response": {"method": "Perturbation theory in r²SCAN+rVV10 by our DFT code, on a shifted 2×2×2 mesh, with the ions' part from the harmonic modes at Γ. One soft mode can dominate that part in a cell.", "known_error": "These weren't themselves checked against measurements. In 356 oxide cells both constants were a median 2% above those of a method in VASP, whose static constant erred by about 25% against measured oxides. That one was 1.6 to 1.8 times too high for five of nine films with much La or Zr, and only 0.4 to 0.6 of the four highest measured constants, those of Nb₂O₅, SrTa₂O₆, LaLuO₃ and a bismuth borate.", "electronic_dielectric_constant": 3.76, "static_dielectric_constant": 11.7, "mean_born_charges_e": {"Ge": 3.32, "In": 3.24, "O": -1.93, "Zn": 2.13}}, "run_times": ["r²SCAN+rVV10 relaxation, perturbation theory with a field and Allen–Feldman sums in our DFT code (103 atoms): 672 s on 16 vCPUs (AMD EPYC)."]}